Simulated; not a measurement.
{"formula": "Ti2Mn4Zn3C3", "space_group": "C2/c", "property": "plasma frequency and Fermi velocity", "method": {"name": "r²SCAN", "program": "The DFT code and BoltzTraP2 26.3.1", "known_error": "In our tests on 28 metals, its plasma frequencies missed the measured ones by 13% in the median and were mostly too high, most of all in the magnets Fe and FeSn, at 1.7 and 2.6 times the measured."}, "notes": ["BoltzTraP2 interpolated the bands from 4016 irreducible k-points. The sums over the Fermi surface are at 300 K, without spin–orbit coupling. The plasma frequency is Drude's, unscreened. All electrons are taken to have one mean free path λ, which isn't calculated. Correlations that make electrons heavier are left out.", "These are the figures of the magnetic order that is given, and can change much with that order.", "The remaining notes are on the crystal's structure and ground state.", "r²SCAN can give a metal moments that are too large, or that the real one lacks, and can choose the wrong order."], "caution": "The crystal's structure or ground state is in some doubt; see the notes after the results.", "structure": {"cell": {"a": 8.873, "b": 5.068, "c": 13.166, "beta": 103.16}, "sites": [["Ti", "8f", 0.0498, 0.0828, 0.9021], ["Mn", "8f", 0.1118, 0.4164, 0.0826], ["Mn", "8f", 0.2223, 0.4171, 0.4174], ["Zn", "4e", 0, 0.468, 0.25], ["Zn", "8f", 0.2239, 0.139, 0.2503], ["C", "4c", 0.25, 0.25, 0], ["C", "8f", 0.0821, 0.2466, 0.5]], "relaxed_in": "r²SCAN", "starting_structure": "a calculated one from the Open Quantum Materials Database"}, "values": {"plasma_frequency_eV": 1.17, "rms_fermi_velocity_1e5_m_per_s": 1.43, "resistivity_times_mean_free_path_1e-16_ohm_m2": 64.3, "lowest_plasma_frequency_eV": 0.89, "highest_plasma_frequency_eV": 1.38, "resistivity_times_mean_free_path_along_best_axis_1e-16_ohm_m2": 46.1, "resistivity_times_mean_free_path_along_worst_axis_1e-16_ohm_m2": 94.4}, "ground_state": {"method": "r²SCAN", "program": "dft", "energy_above_hull_meV_per_atom": 108, "magnetic_order": "antiferromagnetic", "kind_of_order_is_decided_in_this_method": false}, "notes_on_the_results": {"notes": ["The plasma frequency is 1.38 eV at 12° from [10−1], 1.18 along b and 0.89 at 10° from [101], with a root mean square of 1.17. On their own k-mesh, these sums have 0.31 states per eV and atom at the Fermi level.", "The resistivity times λ is 46.1 × 10⁻¹⁶ Ω m² at 8° from [10−1], 69.6 along b and 94.4 at 14° from [101], with a harmonic mean of 64.3.", "The remaining notes are on the crystal's structure and ground state.", "The magnetic order is undecided, since the lowest states are too close to rank with confidence."]}, "run_times": {"this_property": ["r²SCAN single point with band energies, 21 runs (24 atoms, 300 k-points, spin-polarised): from 93 s (bands at 261 k-points) to 7.8 min (bands at 446 k-points) on 16 vCPUs, summing to 1.7 h.", "BoltzTraP2, band interpolation and Boltzmann transport, 4 runs (24 atoms, 16 bands): from 4 s (82 irreducible k-points) to 14 s (1,528 irreducible k-points) on 4 vCPUs (AMD EPYC), summing to 28 s.", "BoltzTraP2, band interpolation and Boltzmann transport (24 atoms, 16 bands, 4,016 irreducible k-points): 48 s on 32 vCPUs (AMD EPYC).", "Together these used 28 vCPU-hours."]}}